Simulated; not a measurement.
{"formula": "Ir2FeSi", "space_group": "P4/mmm", "property": "electric field gradients and quadrupole couplings", "method": {"name": "r²SCAN", "program": "dft", "known_error": "These runs use the DFT code's usual PAW data, as the ground state did."}, "notes": ["The gradients are for atoms at rest. Vzz is the tensor's principal value of largest size. A coupling is the size of eQVzz/h, for the isotope's tabulated quadrupole moment Q (Stone, IAEA, INDC(NDS)-0833, 2021).", "Spin–orbit coupling is left out, which can move the gradients at and beside Ir. In our tests it moved some heavy elements' by next to nothing, and Bi's in Bi₂Se₃ by over half.", "The gradients are those of the magnetic state, whose order, uneven filling of the orbitals or slight distortion can give a site a gradient or an asymmetry that the structure's symmetry forbids. Where it makes a site's atoms differ, the largest is given. An NQR line leaves out the hyperfine field of that order, which would split it.", "The remaining notes are on the crystal's structure and ground state.", "r²SCAN puts the magnetic metals Cr, Fe and Co too low in energy beside many of their compounds, so one that has been made can seem unstable, most of all where that element is among its competing phases.", "r²SCAN can give a metal moments that are too large, or that the real one lacks, and can choose the wrong order."], "caution": "Some of these results are doubtful; see the notes after them.", "values": {"sites": {"Ir": {"Vzz_1e21_V_per_m2": 6.99, "asymmetry": 0.0, "Vzz_axis": "along c", "isotope": "191Ir", "quadrupole_coupling_size_MHz": 138, "highest_NQR_line_MHz": 69.0}, "Fe": {"Vzz_1e21_V_per_m2": 4.25, "asymmetry": 0.0}, "Si": {"Vzz_1e21_V_per_m2": -1.37, "asymmetry": 0.0}}}, "structure": {"cell": {"a": 2.826, "c": 6.644}, "sites": [["Ir", "2g", 0, 0, 0.2809], ["Fe", "1c", 0.5, 0.5, 0], ["Si", "1d", 0.5, 0.5, 0.5]], "relaxed_in": "r²SCAN", "starting_structure": "a calculated one from the Alexandria database"}, "ground_state": {"method": "r²SCAN", "program": "dft", "energy_above_hull_meV_per_atom": 77, "magnetic_order": "antiferromagnetic"}, "notes_on_the_results": {"notes": ["By Löwdin's projections in the DFT code, Ir's d orbitals hold 8.16 electrons, and dxy + dx²−y² − (dxz + dyz)/2 − dz² is −0.09, with z along the axis of Vzz. These counts move charge from anions to cations, so they compare only between sites with like neighbours, and to about 0.03 electron. A positive imbalance makes Vzz more positive, but uneven p orbitals, which aren't counted, often outweigh it.", "The gradient at Ir is less sure than the known error says.", "At Fe and Si, a coarser mesh of k-points may change the gradient by up to a quarter, or by 0.04 × 10²¹ V/m² where it is small."]}, "run_times": {"this_property": ["r²SCAN single point with electric field gradients (8 atoms, 3,600 k-points, spin-polarised): 25 s on 16 vCPUs (Intel Xeon).", "r²SCAN single point with electric field gradients on a coarser k-mesh as a check (8 atoms, 1,734 k-points, spin-polarised): 36 s on 4 vCPUs (Intel Xeon).", "r²SCAN single point (8 atoms, 900 k-points, spin-polarised): 54 s on 4 vCPUs (Intel Xeon).", "Together these used 13 vCPU-minutes."]}}